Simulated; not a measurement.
{"formula": "Ta2Ni3Si", "space_group": "R-3m", "property": "relaxed structure and formation energy", "method": {"name": "r²SCAN", "program": "dft", "known_error": "On magnetic metals in our tests, it missed measured formation enthalpies by 0.08 eV per atom and volumes by 2% on average. Its competing phases and elements may have used any of our builds. Put on one zero, their energies agreed within 0.13 meV per atom in nine of ten, but about one magnetic run in fifty ended in another state."}, "notes": ["A learned potential took the relaxation's first steps, and DFT finished it. No distortion of lower symmetry was looked for, except any that an order of spins or orbitals brings, so the crystal may be unstable against one.", "The values with spin–orbit coupling rest on a further run, with no atom moved and the spins started along c. All the others leave it out.", "The hull is built from a list of measured and predicted phases of these elements, in the same method. Most of those were relaxed by a learned potential and then loosely by DFT, which in a few left the potential's cell as it was.", "In our tests the cohesive energies of 22 transition metals missed by 0.4 eV per atom on average, and a compound carries its elements' errors in proportion.", "The states at the Fermi level are averaged over about 0.1 eV.", "The formation energy is relative to bcc Ta, ferromagnetic fcc Ni and diamond Si.", "r²SCAN can give a metal moments that are too large, or that the real one lacks, and can choose the wrong order."], "values": {"formation_energy_eV_per_atom": -0.513, "energy_above_hull_meV_per_atom": 14, "cohesive_energy_eV_per_atom": 6.27, "band_gap_eV": 0.0, "states_at_fermi_level_per_eV_per_atom": 0.49, "unenhanced_sommerfeld_coefficient_mJ_per_K2_per_mol_of_atoms": 1.17, "density_g_per_cm3": 12.22, "volume_Å3_per_atom": 12.82, "magnetic_order": "ferromagnetic", "kind_of_order_is_decided_in_this_method": true, "net_moment_μB_per_formula_unit": 2.76, "formation_energy_with_spin_orbit_eV_per_atom": -0.513, "band_gap_with_spin_orbit_eV": 0.0, "states_at_fermi_level_with_spin_orbit_per_eV_per_atom": 0.5, "dimensions_of_bonding": 3, "is_polar": false, "nearest_neighbours_Å": {"Ni–Si": 2.36, "Ta–Ni": 2.77}, "neighbours": {"Ta": "9 Ni (3 at 2.77 and 6 at 2.80 Å), 3 Si at 2.82 Å and 4 Ta (1 at 2.86 and 3 at 2.94 Å)", "Ni": "2 Si at 2.36 Å, 4 Ni at 2.41 Å and 6 Ta (2 at 2.77 and 4 at 2.80 Å) [icosahedron]", "Si": "6 Ni at 2.36 Å and 6 Ta at 2.82 Å [icosahedron]"}, "lowest_mixture_of_other_formulas": [{"formula": "Ta6Ni16Si7", "space_group": "Fm-3m", "share_of_atoms": 0.516, "formation_energy_eV_per_atom": -0.626, "structure_is_from": "the Materials Project"}, {"formula": "Ta4NiSi", "space_group": "I422", "share_of_atoms": 0.253, "formation_energy_eV_per_atom": -0.495, "structure_is_from": "OQMD"}, {"formula": "TaNi3", "space_group": "I4/mmm", "share_of_atoms": 0.231, "formation_energy_eV_per_atom": -0.341, "structure_is_from": "the Materials Project"}], "energy_above_that_mixture_meV_per_atom": 14}, "structure": {"cell": {"a": 4.819, "c": 11.47}, "sites": [["Ta", "6c", 0, 0, 0.3753], ["Ni", "9d", 0.5, 0, 0.5], ["Si", "3a", 0, 0, 0]], "relaxed_in": "r²SCAN", "before_relaxation": {"source": "a calculated one from the Alexandria database", "space_group": "R-3m", "cell": {"a": 4.838, "c": 11.592}, "sites": [["Ta", "6c", 0, 0, 0.3741], ["Ni", "9d", 0.5, 0, 0.5], ["Si", "3a", 0, 0, 0]]}}, "notes_on_the_results": {"notes": ["Another structure of this formula, one from the Materials Project in space group P6_3/mmc, lies 5 meV per atom above the crystal, which counts as a tie, and has nearly the same volume."]}, "run_times": {"relaxation_and_ground_state": ["The learned potential PET-OMat, first guess at the structure, which DFT may not use (6 atoms): 7 s on 4 vCPUs (Intel Xeon).", "r²SCAN single point, 10 runs: from 6 s (6 atoms, 5×5×5 k-mesh, spin-polarised) to 30 s (6 atoms, 432 k-points, spin-polarised, light settings) on 4 vCPUs (Intel Xeon), summing to 2.5 min.", "r²SCAN single point, 7 runs (12 atoms, spin-polarised): from 9 s (216 k-points, light settings) to 36 s (540 k-points) on 16 vCPUs (Intel Xeon), summing to 2.0 min.", "r²SCAN relaxation, 5 runs (spin-polarised): from 8 s (6 atoms, 8×8×8 k-mesh, 5 steps) to 30 s (12 atoms, 240 k-points, 5 steps) on 16 vCPUs (Intel Xeon), summing to 88 s.", "r²SCAN single point with band energies (6 atoms, 11×11×11 k-mesh, bands at 288 k-points, spin-polarised): 15 s on 16 vCPUs (Intel Xeon).", "r²SCAN single point with density of states (6 atoms, 6×6×6 k-mesh, 12×12×12 k-mesh for the density of states, spin-polarised): 21 s on 4 vCPUs (Intel Xeon).", "r²SCAN+SOC single point with density of states (6 atoms, 6×6×6 k-mesh, 12×12×12 k-mesh for the density of states): 11 s on 16 vCPUs (AMD EPYC).", "Together these used 75 vCPU-minutes."]}}